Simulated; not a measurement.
{"material": "amorphous SiO₂/largely crystalline HfO₂ with an oxide layer of 50% Lu and 50% Tl", "family": "dipole layers between amorphous silica and largely crystalline hafnia", "design": {"dopant": "Tl", "codopant": "Lu", "share": 50}, "added_cations_1e14_per_cm2": {"Lu": 3.63, "Tl": 3.63}, "method": "Learned potentials made this structure. NEP89 quenched the two films, and PET-MAD relaxed them, and then, with every mass set to 25 u, melted the middle of the stack at 5000 K, held it at 3200 K for 4.5 ps, cooled it to 1400 K in 9 ps and then to 100 K, and relaxed it. r²SCAN at 500 eV (PAW, Γ point, dipole correction) then relaxed it for up to 12 steps, towards 0.12 eV/Å. Atoms tagged 0 stayed where the potentials put them, and those tagged 2 moved as one body. The undoped stacks' and crystalline oxides' values were calculated beforehand in the DFT code, with the same PAW files. A threshold shift is the vacuum step of a blank, which is the same stack with a layer of HfO₂, less this stack's.", "check_against_measurements": "This method missed its check: for six elements, differences between mean shifts were 0.32 V off, where 0.25 was allowed and predicting no change gives 0.44. That supports a large change's direction, and not its size. The other quantities are unchecked. No measured shift was compared for Lu. No measured shift was compared for Tl.", "limits": "There is no silicon channel, gate metal or fixed charge, and the layer was put at the interface by hand. The potentials have no explicit long-range electrostatics. PET-MAD's energies favour large dipoles more than r²SCAN's do, so it probably exaggerates differences between layers. The slab's free faces can set its gap. The melt's height is fixed by an assumed volume for each oxide, which the added thickness mostly repeats.", "note": "This is one small glass. Its step scatters from glass to glass by 0.6 to 1.2 V, depending on the layer, so only the mean of many is a prediction. A state's shares are as the DFT code divides it among the atoms, and another division would give other shares.", "zero_of_the_shifts": "The blank only adds HfO₂ to HfO₂, which should shift nothing, yet its vacuum step lies 0.26 ± 0.05 V from that of the stack with no layer, for an unknown cause. So the zero of these shifts is unsure by about that much, and those from the blank were mostly more negative than the measured ones.", "threshold_shift_of_all_cells_V": {"mean": -0.734, "standard_error": 0.084, "cells": 125, "mean_from_the_stack_with_no_layer": -0.454}, "r2SCAN": {"vacuum_step_hafnia_less_silica_eV": -0.222, "slab_gap_eV": 2.115, "highest_filled_state_shares": {"O": 0.61, "Si": 0.0, "Hf": 0.02, "Tl": 0.31, "Lu": 0.06}, "lowest_empty_state_shares": {"O": 0.38, "Si": 0.37, "Hf": 0.0, "Tl": 0.24, "Lu": 0.0}, "threshold_shift_V": -1.607, "largest_force_left_eV_per_angstrom": 0.425, "dopants": {"Lu": {"effective_coordination_number": 5.16, "oxygen_bond_angstrom": 2.194, "share_of_its_oxygens_on_Si": 0.31, "share_of_its_oxygens_on_Hf": 0.69}, "Tl": {"effective_coordination_number": 3.25, "oxygen_bond_angstrom": 2.55, "share_of_its_oxygens_on_Si": 0.47, "share_of_its_oxygens_on_Hf": 0.6}}, "Si_O_Si_bridges": 43, "oxygens_on_one_Si": 9, "O_O_bonds": 0}, "structure_from_the_learned_potentials": {"cell_angstrom": [10.5, 10.5, 29.0], "elements": "O O Si O O Si O O O O Si Si O Si O O Si Si Si O Si O O O Si Si O O O O Si Si O O O O Si O O O O O Si O Si Si O Si O O O O Si O O O O O O O O Si O Si Si Si O O Si O O O O O Hf O O O O O O Hf Hf Hf Hf O Hf Hf O O O O O O O Hf O Hf O O O O O O Hf O Hf Hf O O Hf O Hf O O O O O Hf Hf Hf O O Hf O O O Hf O O O Hf Hf O O Hf O O O O Hf Hf O O O O O Tl Tl O Lu O Lu O Tl O Lu Tl Lu O", "tags": "1001110011011110011100101001010001101000000101000011000101100111111101012112212121111221111122222121122112221122212211111111222211122122121122221111111111111111", "positions_angstrom": [[2.305, 7.121, 10.019], [4.109, 6.675, 7.376], [1.584, 4.051, 7.9], [9.102, 9.099, 12.159], [6.672, 5.222, 11.258], [2.553, 5.596, 10.505], [2.352, 7.379, 5.623], [8.678, 5.124, 7.517], [4.462, 0.965, 10.458], [4.838, 3.456, 10.235], [1.629, 8.667, 6.344], [7.991, 5.263, 12.253], [5.17, 8.454, 13.967], [1.552, 8.418, 9.557], [6.819, 10.379, 12.257], [1.655, 8.47, 7.97], [7.398, 9.168, 8.433], [4.507, 9.48, 14.999], [8.146, 10.23, 11.426], [1.208, 0.596, 18.065], [3.836, 0.393, 6.201], [2.869, 3.189, 7.432], [3.952, 9.485, 20.048], [0.127, 3.354, 7.735], [1.284, 5.992, 13.283], [7.943, 5.652, 6.153], [7.91, 9.407, 5.333], [0.126, 8.368, 10.291], [6.96, 10.434, 7.512], [0.618, 7.431, 12.762], [5.672, 6.67, 7.796], [6.789, 10.482, 5.892], [5.194, 10.15, 5.651], [2.483, 9.837, 9.836], [2.978, 9.014, 15.423], [5.534, 3.272, 6.558], [9.935, 7.788, 11.717], [0.074, 8.82, 5.856], [6.182, 8.06, 8.492], [6.534, 6.389, 6.465], [7.602, 4.289, 5.28], [2.514, 9.981, 5.949], [3.943, 3.288, 6.202], [6.86, 2.178, 10.801], [9.007, 8.393, 6.058], [4.381, 2.14, 14.245], [3.984, 0.674, 7.807], [2.973, 6.073, 6.37], [8.116, 2.613, 7.183], [3.692, 1.853, 5.448], [8.87, 3.306, 9.587], [1.944, 4.491, 9.456], [9.042, 3.619, 8.031], [3.614, 4.779, 5.548], [7.008, 1.477, 5.247], [4.153, 5.776, 10.686], [8.846, 6.849, 5.506], [1.919, 5.321, 11.932], [8.631, 3.745, 12.083], [8.65, 8.45, 7.657], [5.913, 5.393, 8.764], [3.655, 0.264, 9.324], [9.068, 1.126, 11.267], [8.412, 2.591, 10.973], [5.32, 2.229, 11.166], [5.456, 4.959, 10.258], [8.954, 6.476, 11.624], [5.235, 3.017, 15.345], [7.038, 2.917, 6.017], [7.819, 9.66, 9.888], [1.665, 5.462, 7.122], [4.924, 2.393, 12.697], [0.45, 6.008, 23.746], [6.29, 7.691, 18.118], [2.594, 4.259, 19.691], [8.091, 7.749, 21.738], [5.37, 0.754, 21.933], [0.912, 2.962, 16.568], [8.135, 2.497, 23.692], [3.923, 0.713, 18.093], [0.445, 2.508, 23.751], [5.278, 9.6, 18.307], [2.628, 7.238, 16.268], [10.188, 6.242, 18.005], [2.486, 7.735, 19.63], [0.443, 9.511, 23.753], [6.843, 4.248, 23.319], [7.728, 7.732, 19.636], [9.227, 9.576, 20.143], [1.143, 7.965, 17.78], [9.197, 0.697, 18.052], [6.712, 9.525, 19.837], [8.091, 4.246, 21.734], [8.135, 9.494, 23.698], [5.37, 4.254, 21.929], [1.592, 7.759, 23.324], [0.12, 0.756, 21.936], [2.641, 0.724, 19.591], [2.84, 7.765, 21.737], [3.953, 2.492, 20.111], [6.503, 0.756, 18.026], [8.09, 0.746, 21.739], [5.37, 7.757, 21.931], [8.284, 3.097, 15.583], [5.161, 6.055, 18.309], [0.118, 7.758, 21.937], [4.255, 2.504, 22.218], [6.841, 7.749, 23.322], [8.876, 5.901, 16.47], [3.604, 4.044, 17.99], [1.59, 0.758, 23.327], [8.14, 5.993, 23.692], [9.506, 2.503, 22.221], [6.772, 2.62, 19.763], [5.694, 2.502, 23.746], [2.886, 9.51, 23.697], [3.721, 7.783, 18.05], [9.542, 4.175, 18.214], [7.914, 4.285, 19.565], [10.452, 9.544, 18.547], [10.48, 2.32, 18.277], [1.428, 5.925, 19.448], [5.433, 9.496, 16.31], [7.811, 0.806, 19.611], [2.841, 4.257, 21.733], [2.891, 6.009, 23.688], [2.888, 2.512, 23.695], [9.508, 6.003, 22.22], [9.26, 2.424, 20.073], [6.69, 5.921, 19.837], [3.963, 5.991, 20.022], [9.504, 9.506, 22.224], [6.839, 0.749, 23.324], [1.412, 9.434, 19.955], [5.697, 6.002, 23.743], [4.258, 6.005, 22.215], [9.218, 6.091, 19.963], [0.12, 4.253, 21.935], [1.225, 5.645, 16.66], [1.45, 2.61, 19.61], [1.595, 4.256, 23.322], [4.253, 9.506, 22.222], [5.693, 9.502, 23.75], [2.841, 0.763, 21.74], [4.403, 0.528, 14.434], [9.094, 8.006, 18.13], [0.194, 4.977, 13.82], [5.144, 8.753, 11.729], [7.552, 7.99, 14.933], [7.504, 5.486, 13.758], [9.977, 4.319, 15.612], [4.221, 5.951, 16.377], [6.857, 4.513, 15.6], [2.868, 2.659, 14.451], [7.698, 0.81, 15.462], [6.403, 4.438, 17.785], [5.223, 2.49, 18.289], [1.302, 0.764, 15.099], [2.775, 4.182, 15.97], [2.408, 6.268, 14.422]]}, "structure_after_r2SCAN": {"cell_angstrom": [10.5, 10.5, 29.0], "elements": "O O Si O O Si O O O O Si Si O Si O O Si Si Si O Si O O O Si Si O O O O Si Si O O O O Si O O O O O Si O Si Si O Si O O O O Si O O O O O O O O Si O Si Si Si O O Si O O O O O Hf O O O O O O Hf Hf Hf Hf O Hf Hf O O O O O O O Hf O Hf O O O O O O Hf O Hf Hf O O Hf O Hf O O O O O Hf Hf Hf O O Hf O O O Hf O O O Hf Hf O O Hf O O O O Hf Hf O O O O O Tl Tl O Lu O Lu O Tl O Lu Tl Lu O", "tags": "1001110011011110011100101001010001101000000101000011000101100111111101012112212121111221111122222121122112221122212211111111222211122122121122221111111111111111", "positions_angstrom": [[2.01, 7.269, 10.092], [4.109, 6.675, 7.376], [1.584, 4.051, 7.9], [8.952, 9.196, 12.188], [6.484, 5.534, 11.302], [2.483, 5.769, 10.402], [2.352, 7.379, 5.623], [8.678, 5.124, 7.517], [4.106, 1.328, 10.39], [4.588, 3.79, 10.379], [1.629, 8.667, 6.344], [7.869, 5.441, 12.175], [4.542, 8.634, 13.298], [1.393, 8.612, 9.539], [6.557, 10.397, 12.077], [1.655, 8.47, 7.97], [7.398, 9.168, 8.433], [4.047, 9.561, 14.529], [7.992, 10.282, 11.409], [0.912, 0.776, 17.678], [3.836, 0.393, 6.201], [2.869, 3.189, 7.432], [3.648, 9.635, 19.617], [0.127, 3.354, 7.735], [1.135, 6.046, 13.051], [7.943, 5.652, 6.153], [7.91, 9.407, 5.333], [-0.081, 8.592, 10.206], [6.96, 10.434, 7.512], [0.534, 7.525, 12.578], [5.672, 6.67, 7.796], [6.789, 10.482, 5.892], [5.194, 10.15, 5.651], [2.232, 10.045, 9.772], [2.553, 9.058, 15.001], [5.534, 3.272, 6.558], [9.8, 7.933, 11.614], [0.074, 8.82, 5.856], [6.182, 8.06, 8.492], [6.534, 6.389, 6.465], [7.602, 4.289, 5.28], [2.514, 9.981, 5.949], [3.943, 3.288, 6.202], [6.623, 2.324, 10.552], [9.007, 8.393, 6.058], [4.053, 2.233, 14.01], [3.984, 0.674, 7.807], [2.973, 6.073, 6.37], [8.116, 2.613, 7.183], [3.692, 1.853, 5.448], [8.852, 3.319, 9.58], [1.938, 4.588, 9.413], [9.042, 3.619, 8.031], [3.614, 4.779, 5.548], [7.008, 1.477, 5.247], [4.072, 6.18, 10.461], [8.846, 6.849, 5.506], [1.919, 5.35, 11.819], [8.334, 3.867, 11.992], [8.65, 8.45, 7.657], [5.913, 5.393, 8.764], [3.696, 0.151, 9.365], [8.792, 1.239, 11.354], [8.172, 2.681, 10.91], [5.102, 2.435, 11.063], [5.329, 5.21, 10.264], [8.836, 6.605, 11.49], [4.823, 2.99, 15.249], [7.038, 2.917, 6.017], [7.8, 9.685, 9.874], [1.665, 5.462, 7.122], [4.933, 2.54, 12.652], [0.131, 6.169, 23.341], [6.032, 7.847, 17.686], [2.287, 4.426, 19.305], [7.771, 7.91, 21.332], [5.051, 0.915, 21.528], [0.548, 3.119, 16.131], [7.816, 2.658, 23.287], [3.611, 0.838, 17.666], [0.126, 2.669, 23.346], [4.959, 9.732, 17.858], [2.36, 7.342, 15.972], [9.935, 6.421, 17.699], [2.193, 7.925, 19.264], [0.124, 9.672, 23.348], [6.523, 4.41, 22.914], [7.435, 7.912, 19.242], [8.904, 9.75, 19.74], [0.882, 8.138, 17.442], [8.891, 0.851, 17.638], [6.379, 9.684, 19.407], [7.771, 4.408, 21.329], [7.816, 9.655, 23.293], [5.05, 4.415, 21.524], [1.273, 7.92, 22.919], [-0.199, 0.917, 21.53], [2.345, 0.906, 19.186], [2.521, 7.926, 21.332], [3.639, 2.636, 19.69], [6.197, 0.861, 17.547], [7.771, 0.907, 21.334], [5.05, 7.918, 21.526], [7.851, 3.248, 15.362], [4.884, 6.216, 17.955], [-0.201, 7.92, 21.532], [3.935, 2.665, 21.813], [6.522, 7.91, 22.917], [8.634, 6.154, 16.173], [3.299, 4.226, 17.612], [1.271, 0.92, 22.922], [7.82, 6.154, 23.287], [9.186, 2.664, 21.816], [6.458, 2.755, 19.308], [5.374, 2.663, 23.341], [2.567, 9.671, 23.292], [3.454, 7.905, 17.679], [9.257, 4.35, 17.83], [7.605, 4.428, 19.161], [10.173, 9.724, 18.178], [10.167, 2.482, 17.874], [1.138, 6.104, 19.115], [5.018, 9.496, 15.807], [7.49, 0.955, 19.192], [2.522, 4.418, 21.328], [2.572, 6.17, 23.282], [2.569, 2.673, 23.29], [9.188, 6.164, 21.815], [8.938, 2.577, 19.655], [6.401, 6.092, 19.446], [3.668, 6.153, 19.639], [9.184, 9.667, 21.819], [6.52, 0.91, 22.919], [1.105, 9.622, 19.592], [5.378, 6.163, 23.338], [3.939, 6.166, 21.81], [8.914, 6.258, 19.581], [-0.2, 4.414, 21.53], [0.942, 5.796, 16.36], [1.133, 2.795, 19.191], [1.276, 4.417, 22.917], [3.934, 9.667, 21.817], [5.373, 9.663, 23.345], [2.522, 0.924, 21.335], [3.908, 0.627, 14.062], [8.824, 8.195, 17.757], [-0.038, 5.098, 13.525], [4.83, 9.238, 11.312], [7.483, 8.045, 15.097], [7.463, 5.635, 13.705], [9.541, 4.494, 15.269], [4.047, 6.073, 16.007], [6.35, 4.592, 15.285], [2.582, 2.865, 14.017], [7.379, 0.915, 15.195], [6.128, 4.595, 17.425], [4.897, 2.629, 17.825], [0.917, 1.019, 14.603], [2.421, 4.32, 15.601], [2.245, 6.231, 14.21]]}, "run_times": ["melt and quench of 2 cells with the learned potential PET-MAD, 64 runs (160 atoms): 1,968 to 5,215 s each on 4 vCPUs (AMD EPYC, Intel Xeon).", "r²SCAN relaxation, 125 runs (160 atoms): 128 to 1,288 s each on 16 vCPUs (AMD EPYC, Intel Xeon).", "HSE06 single point, 4 runs (160 atoms): 514 to 918 s each on 16 vCPUs (AMD EPYC, Intel Xeon)."]}